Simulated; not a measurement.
{"formula": "RbTlPSe4", "space_group": "P2_1/m", "property": "Bader charges", "method": {"name": "r²SCAN+rVV10, with Bader's analysis of the density", "program": "our DFT code", "known_error": "In our tests on over 100 crystals, our DFT code's and VASP's mean charges of an element differed by 0.01 e in the median, and by about 0.3 e at most, in perchlorates, where our DFT code's match a calculation with all the electrons."}, "notes": ["Sites are numbered by element in the order of the structure's list, and are given only where an element's atoms differ by 0.05 e or more.", "A Bader charge is not an oxidation state: in a salt it's usually smaller, and in an alloy it also counts how the atoms share the space.", "Our own script averages the atoms' charges, and gives any maximum of the density on a bond between two like atoms of a non-metal or metalloid to those atoms.", "Electrons between the atoms, as in an electride, count as an atom's unless the density has a maximum there.", "The values leave out spin–orbit coupling."], "caution": "The crystal's structure or ground state is in some doubt; see the notes after the results.", "structure": {"cell": {"a": 7.016, "b": 6.38, "c": 9.872, "beta": 109.13}, "sites": [["Rb", "2e", 0.3087, 0.25, 0.4677], ["Tl", "2e", 0.1844, 0.25, 0.9078], ["P", "2e", 0.6959, 0.25, 0.2712], ["Se", "2e", 0.8298, 0.25, 0.503], ["Se", "2e", 0.9167, 0.25, 0.1583], ["Se", "4f", 0.4673, 0.5067, 0.1953]], "relaxed_in": "r²SCAN+rVV10", "starting_structure": "a calculated one from the Alexandria database"}, "values": {"mean_charges_e": {"Rb": 0.79, "Tl": 0.6, "P": 0.52, "Se": -0.48}, "charges_of_unlike_sites_e": {"Se1": -0.57, "Se2": -0.52, "Se3": -0.41}, "mean_basin_volumes_Å3": {"Rb": 25.8, "Tl": 32.3, "P": 15.0, "Se": 33.9}}, "ground_state": {"method": "r²SCAN+rVV10", "program": "our DFT code", "energy_above_hull_meV_per_atom": 97, "magnetic_order": "none"}, "notes_on_the_results": {"notes": ["The remaining notes are on the crystal's structure and ground state.", "The crystal's relaxation moved far from the starting structure."]}, "run_times": {"this_property": ["Our DFT code, r²SCAN+rVV10 single point with Bader charges (14 atoms, 216 k-points): 32 s on 16 vCPUs (Intel Xeon)."]}}